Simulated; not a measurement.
{"step": "the O vacancy + H₂ → 2 H on its cations", "site": "a vacancy of O", "place": "0.8 Å into the amorphous SiO₂ from interface 1, amorphous HfO₂ under amorphous SiO₂", "stack": "amorphous HfO₂ on amorphous SiO₂", "series": ["the reactions of one O vacancy (at O83, a vacancy of O) in a stack of amorphous HfO₂ on amorphous SiO₂, by the reagent", "the step the O vacancy + H₂ → 2 H on its cations, at the O vacancy of amorphous SiO₂ in a stack of amorphous HfO₂ on amorphous SiO₂, by its depth at interface 1, amorphous HfO₂ under amorphous SiO₂"], "model": "The clean cell has 225 atoms and is 11.0 × 11.0 Å in the plane. It repeats 12 Å of amorphous HfO₂ and 12 Å of amorphous SiO₂, with no vacuum. The periodic stack has 12 Å of amorphous HfO₂ and 12 Å of amorphous SiO₂, with two abrupt interfaces and no hydrogen. Both glasses were melted and quenched together, with walls to keep their cations from mixing, on the learned potential NEP89, and then annealed on the learned potential PET-MAD, while a restraint kept the layers from polarising along the normal. This one was chosen from 12 that r²SCAN relaxed, by their energies, gaps, built-in fields and odd coordinations. r²SCAN aged it by keeping whichever of 441 local disturbances lowered it, and relaxed its atoms and its period at a fixed area. It is one model of many possible local structures.", "method": "Plane-wave PAW DFT in our DFT code, with waves that fade out about a cutoff of 510 eV and end at 561, the one k-point (¼, ¼, ¼) and 0.01 eV of Gaussian smearing. A model of springs sketched routes for this step, with its possible partners and the sides from which they meet. PET-MAD and another learned potential followed those, and proposed 5 routes. The meta-GGA r²SCAN took a single point at each one's top, and relaxed the ends of each, with all atoms free in a fixed lattice. It ran a climbing-image nudged elastic band of five inner images on 2 of them, and the one with about the lowest top is given, with a preference for the named bonds and for low ends. The screened hybrid HSE06 then relaxed that route's ends and band again. The values in the double range-separated hybrid HISS are single points on HSE06's structures. The values in r²SCAN+rVV10 and the GGA RPBE are single points on r²SCAN's structures. The periodic images of each stage's fitted dipole are removed by this study's own model of layered dielectrics. Every functional's start, top and end were solved with a search for lower electronic states. This is one step at one site of one model, and another mechanism can be lower. The energies have no vibrations, tunnelling or temperature.", "known_errors": "Against 10 measured activation energies of H₂'s reaction with dangling bonds and of the H's loss, with zero-point terms, HSE06 was 0.35 eV off on average (16% of their size). That missed our marks, but beat predicting no change between like cases. The others' mean misses were: HISS 0.36 eV (17%), r²SCAN 0.39 eV (18%). At the Si and Ge of a channel, its barriers counted from H₂ in the gas were on average 0.33 eV too low (21%), and its energies to free an H atom 0.48 eV too high (18%). Some of the measured barriers count from H₂ dissolved in the oxide, which could move that first error by 0.1 eV (6%) either way. Those are all in Si, SiGe, SiC or SiO₂, and no other material's, passivant's or step's energy was checked. In 162 cases drawn at random, a wider search from another seed found a top over 0.1 eV lower in r²SCAN for 11, by up to 1.05 eV (65% of its barrier). In 124 cases, VASP's r²SCAN barrier on the same structures differed by 0.01 eV on average (0.9%). A site alone was relaxed once from the clean stack's structure, with no search for lower forms. ", "notes": ["In HSE06 and r²SCAN the step between the relaxed ends differs from its name, as Si131–Si134 also breaks.", "In HSE06 and r²SCAN an atom over 5 Å away moves by over 0.4 Å between the ends, so the energies may include a change in the stack itself.", "The two paths differ in whether Hf2–O105 changes, so some of the functionals' spread may come from that."], "conventions": "The reaction energy is the end's less the start's. Each is this route's own local minimum, with the reactants or the products side by side, and their lowest form can lie well under it. Atoms keep their numbers in the clean stack, but for added ones and the site's own H, which follow those, and z runs across the layers. Each near atom is given in one periodic image, so a bond may cross the cell's edge. An IAO charge is an atom's charge in our DFT code's intrinsic atomic orbitals.", "bonds_in_HSE06": {"broken": ["Hf5–O170", "Hf9–O204", "Hf11–O69", "Hf20–O50", "Hf23–O71", "Hf28–O89", "Si131–Si134", "H226–H227"], "formed": ["Hf8–O71", "Hf9–O100", "Hf14–O50", "Hf23–H227", "Hf39–O105", "Si131–H226", "Si134–H227"]}, "barrier_eV": {"HSE06": 2.76, "HISS": 2.86, "r²SCAN": 2.7, "r²SCAN+rVV10": 2.71, "RPBE": 2.73}, "reverse_barrier_eV": {"HSE06": 1.89, "HISS": 1.99, "r²SCAN": 1.87, "r²SCAN+rVV10": 1.91, "RPBE": 2.02}, "reaction_energy_eV": {"HSE06": 0.87, "HISS": 0.87, "r²SCAN": 0.83, "r²SCAN+rVV10": 0.81, "RPBE": 0.71}, "eV over the neutral site alone and H₂ in the gas": {"start": {"HSE06": 0.11, "HISS": 0.08, "r²SCAN": 0.02, "r²SCAN+rVV10": -0.1, "RPBE": 0.31}, "top": {"HSE06": 2.87, "HISS": 2.94, "r²SCAN": 2.72, "r²SCAN+rVV10": 2.62, "RPBE": 3.04}, "end": {"HSE06": 0.98, "HISS": 0.95, "r²SCAN": 0.84, "r²SCAN+rVV10": 0.71, "RPBE": 1.02}}, "agreement_of_the_functionals": {"spread_of_the_barrier": "0.16 eV, or 6% of HSE06's barrier", "all_give_the_reaction_energy_one_sign": true}, "paths": {"HSE06": {"distance_along_it_angstrom": [0.0, 1.41, 3.33, 5.14, 7.2, 9.46, 11.89], "uncorrected_energy_eV": [0.0, 0.21, 1.07, 2.76, 1.74, 1.1, 0.87], "lengths_angstrom": {"Hf5–O170": [2.52, 2.52, 2.52, 2.53, 2.52, 2.56, 2.91], "Hf8–O71": [3.57, 3.51, 3.4, 3.4, 3.37, 2.99, 2.51], "Hf9–O100": [3.52, 3.5, 3.41, 3.38, 3.14, 2.81, 2.32], "Hf9–O204": [2.46, 2.45, 2.46, 2.48, 2.51, 2.61, 3.03], "Hf11–O69": [2.52, 2.53, 2.59, 2.67, 2.64, 2.68, 3.23], "Hf14–O50": [2.96, 2.95, 2.93, 2.89, 2.92, 2.89, 2.28], "Hf20–O50": [2.28, 2.28, 2.31, 2.34, 2.32, 2.31, 3.01], "Hf23–O71": [2.35, 2.55, 3.12, 3.37, 3.82, 3.84, 3.74], "Hf23–H226": [4.31, 3.28, 2.61, 1.87, 2.05, 2.58, 2.91], "Hf23–H227": [3.62, 3.68, 2.63, 2.65, 3.17, 2.35, 2.22], "Hf28–O89": [2.56, 2.57, 2.5, 2.48, 2.49, 2.5, 3.3], "Hf39–O105": [2.96, 2.96, 2.99, 3.01, 3.02, 3.02, 2.18], "Si131–Si134": [2.29, 2.29, 2.31, 2.64, 3.15, 3.32, 3.31], "Si131–H226": [3.93, 3.28, 2.84, 2.43, 1.51, 1.46, 1.45], "Si134–H227": [4.02, 3.55, 2.37, 1.63, 1.42, 1.46, 1.47], "H226–H227": [0.74, 0.74, 0.74, 1.19, 1.67, 1.87, 1.94]}}, "r²SCAN": {"distance_along_it_angstrom": [0.0, 1.66, 3.36, 5.01, 6.91, 9.36, 11.86], "uncorrected_energy_eV": [0.0, 0.35, 1.16, 2.7, 1.76, 1.04, 0.82], "lengths_angstrom": {"Hf2–O105": [2.2, 2.22, 2.2, 2.2, 2.2, 2.21, 2.85], "Hf5–O170": [2.5, 2.51, 2.5, 2.51, 2.51, 2.54, 2.86], "Hf8–O71": [3.57, 3.46, 3.4, 3.39, 3.31, 2.97, 2.5], "Hf9–O100": [3.49, 3.43, 3.38, 3.36, 3.11, 2.78, 2.32], "Hf9–O204": [2.47, 2.46, 2.46, 2.47, 2.51, 2.61, 3.01], "Hf11–O69": [2.48, 2.5, 2.55, 2.59, 2.58, 2.61, 3.19], "Hf14–O50": [2.93, 2.92, 2.91, 2.87, 2.88, 2.87, 2.29], "Hf20–O50": [2.29, 2.3, 2.32, 2.34, 2.33, 2.32, 2.97], "Hf23–O71": [2.36, 2.69, 3.13, 3.35, 3.71, 3.83, 3.74], "Hf23–H226": [4.29, 3.2, 2.5, 1.87, 2.05, 2.55, 2.88], "Hf23–H227": [3.62, 3.45, 2.5, 2.65, 3.11, 2.37, 2.21], "Hf28–O89": [2.55, 2.58, 2.49, 2.5, 2.5, 2.5, 3.29], "Hf39–O105": [2.94, 2.93, 2.98, 2.99, 3.0, 3.01, 2.19], "Si131–Si134": [2.29, 2.3, 2.32, 2.65, 3.09, 3.34, 3.33], "Si131–H226": [3.92, 3.22, 2.8, 2.43, 1.53, 1.46, 1.45], "Si134–H227": [4.01, 3.24, 2.31, 1.62, 1.44, 1.46, 1.47], "H226–H227": [0.74, 0.74, 0.74, 1.2, 1.7, 1.87, 1.95]}}}, "hydrogen's_vibrations_in_r²SCAN": {"moving_atoms_with_all_others_held": ["H226", "H227"], "harmonic_modes_per_cm": {"start": [157, 177, 298, 332, 392, 4399], "top": ["378i", 759, 937, 1115, 1739, 2039], "end": [787, 985, 1012, 1155, 2202, 2382], "H₂ in the gas": [4437]}, "zero_point_energy_to_add_eV": {"barrier": {"H": 0.052, "D": 0.037}, "top_over_H₂_in_the_gas": {"H": 0.13, "D": 0.09}, "reverse_barrier": {"H": -0.12, "D": -0.085}, "reaction_energy": {"H": 0.172, "D": 0.121}}}, "rates": {"about": "Estimates as (kT/h) exp(−barrier/kT), with any zero-point term above, and with no entropy or tunnelling. They are for atoms that already lie as at that end, so the supply of a reactant isn't in them. A barrier under 0.15 eV has none, nor has a path with no top between its ends, or an end that is held or that lies over a dip. The isotope ratio is from the harmonic partition functions of the modes above. An error of 0.1 eV is a factor of 18 at 125 °C, and of 6 at 400 °C.", "forward at 125 °C": {"log10_per_second": {"HSE06": -22.7, "HISS": -23.9, "r²SCAN": -21.9, "r²SCAN+rVV10": -22.0, "RPBE": -22.3}, "spread_in_decades": 2.0, "rate_over_that_with_D_for_every_moving_H": 1.6}, "forward at 400 °C": {"log10_per_second": {"HSE06": -7.9, "HISS": -8.7, "r²SCAN": -7.5, "r²SCAN+rVV10": -7.5, "RPBE": -7.7}, "spread_in_decades": 1.2, "rate_over_that_with_D_for_every_moving_H": 1.8}, "reverse at 125 °C": {"log10_per_second": {"HSE06": -9.5, "HISS": -10.8, "r²SCAN": -9.2, "r²SCAN+rVV10": -9.7, "RPBE": -11.1}, "spread_in_decades": 1.9, "rate_over_that_with_D_for_every_moving_H": 2.9}, "reverse at 400 °C": {"log10_per_second": {"HSE06": -0.1, "HISS": -0.9, "r²SCAN": 0.0, "r²SCAN+rVV10": -0.3, "RPBE": -1.1}, "spread_in_decades": 1.1, "rate_over_that_with_D_for_every_moving_H": 2.0}}, "electrons_in_HSE06": {"gap of amorphous HfO₂, eV": 5.55, "start": {"iao_charges": {"H226": 0.03, "H227": -0.03, "Si131": 1.33, "Si134": 1.38, "Hf23": 1.61}, "localised orbitals over the valence edge of amorphous HfO₂": [{"eV": 0.46, "spin": "both", "filling": 1.0, "largest_shares": {"Si131": 0.23, "Si134": 0.21, "O196": 0.11, "O95": 0.1}}]}, "top": {"iao_charges": {"H226": -0.3, "H227": -0.08, "Si131": 1.57, "Si134": 1.62, "Hf23": 1.49}, "localised orbitals over the valence edge of amorphous HfO₂": [{"eV": 1.42, "spin": "both", "filling": 1.0, "largest_shares": {"H226": 0.4, "H227": 0.12, "O161": 0.09}}]}, "end": {"iao_charges": {"H226": -0.17, "H227": -0.25, "Si131": 1.5, "Si134": 1.64, "Hf23": 1.56}}}, "ends_in_HSE06": {"start": [{"atom": "H226", "bonds_angstrom": {"H227": 0.743}}, {"atom": "H227", "bonds_angstrom": {"H226": 0.743}}, {"atom": "Si131", "bonds_angstrom": {"O71": 1.634, "O76": 1.635, "O61": 1.637, "Si134": 2.286}, "bond_angles_degrees": [104.0, 107.3, 109.0, 110.5, 112.6, 113.1]}, {"atom": "Si134", "bonds_angstrom": {"O95": 1.625, "O58": 1.633, "O196": 1.639, "Si131": 2.286}, "bond_angles_degrees": [97.1, 99.0, 103.9, 106.3, 126.0, 127.0]}, {"atom": "Hf23", "bonds_angstrom": {"O161": 1.963, "O47": 2.008, "O77": 2.034, "O193": 2.104, "O180": 2.199, "O71": 2.353}}], "end": [{"atom": "H226", "bonds_angstrom": {"Si131": 1.448}}, {"atom": "H227", "bonds_angstrom": {"Si134": 1.475, "Hf23": 2.224}, "bond_angles_degrees": [131.3]}, {"atom": "Si131", "bonds_angstrom": {"H226": 1.448, "O61": 1.604, "O71": 1.643, "O76": 1.662}, "bond_angles_degrees": [99.7, 103.4, 105.2, 106.3, 119.3, 124.0]}, {"atom": "Si134", "bonds_angstrom": {"H227": 1.475, "O58": 1.618, "O196": 1.621, "O95": 1.623}, "bond_angles_degrees": [100.4, 105.2, 107.2, 108.9, 113.5, 120.1]}, {"atom": "Hf23", "bonds_angstrom": {"O161": 1.941, "O77": 1.961, "O47": 2.064, "O193": 2.108, "O180": 2.172, "H227": 2.224}}]}, "near_atoms_in_HSE06_angstrom": {"start": {"H227": [2.32, 1.96, 0.05], "H226": [2.86, 2.41, 0.31], "Si131": [0.73, -0.9, 0.4], "Si134": [-1.13, 0.22, 1.12], "O71": [1.01, -0.69, -1.2], "O58": [-2.05, 1.25, 0.25], "O196": [-0.46, 1.09, 2.33], "O76": [2.02, -0.4, 1.28], "O95": [-2.08, -1.09, 1.3], "Hf23": [-0.26, 0.96, -2.29], "O61": [0.44, -2.46, 0.8], "O180": [-2.17, -0.07, -1.9], "O161": [0.0, 2.38, -0.95], "O47": [1.67, 1.1, -2.81], "Si153": [-3.09, 0.91, -0.97], "O193": [-0.47, -0.72, -3.54], "Si155": [0.24, 2.54, 2.66], "O192": [0.02, 3.54, 1.43], "Hf19": [2.87, -0.52, -2.28], "Si148": [3.58, -0.74, 1.0], "O209": [3.79, -0.67, -0.59], "Si125": [-3.13, -2.33, 1.22], "Si122": [1.01, -3.52, 1.89], "O200": [1.8, 2.59, 3.11], "O191": [-3.36, 2.21, -1.91], "O77": [-1.23, 2.12, -3.64], "Hf34": [-2.49, -0.98, -3.9], "O100": [2.28, -1.89, -3.63], "O91": [-0.5, -3.72, -3.02], "Hf8": [0.37, -2.33, -4.3], "O116": [4.6, 0.3, 1.66], "O215": [1.08, 3.87, -3.59], "O50": [-3.55, -2.57, -3.25], "O210": [3.54, 3.65, -2.15], "O69": [-1.57, -2.58, -5.15], "O206": [-5.39, 2.51, 0.77], "O44": [3.95, 4.54, 0.59], "Hf20": [-2.28, -4.33, -3.93], "Hf14": [5.27, -0.88, -4.34], "Hf9": [2.45, -0.99, -7.03], "Hf11": [-0.84, -2.07, -7.51], "O204": [0.96, -1.63, -8.88], "Hf39": [-3.38, -3.21, -9.5], "O170": [-2.13, 1.94, 11.11], "O89": [3.78, 4.13, -10.32], "Hf5": [-0.13, 1.79, -11.72], "O105": [5.16, -4.83, -9.79], "Hf28": [3.43, 2.1, -11.84]}, "top, those over 0.1 Å from the start": {"H227": [0.0, 0.0, 0.0], "H226": [0.45, 0.88, -0.66], "Si131": [0.95, -1.25, 0.4], "O71": [1.41, -1.47, -1.11], "O196": [-0.29, 0.93, 2.26], "Hf23": [-0.27, 1.17, -2.37], "O61": [0.35, -2.54, 1.13], "O180": [-2.12, 0.02, -1.89], "O161": [-0.32, 2.88, -1.35], "O47": [1.7, 1.03, -2.67], "O193": [-0.41, -0.66, -3.47], "Si155": [0.29, 2.46, 2.56], "O192": [0.05, 3.37, 1.27], "Hf19": [2.94, -0.6, -2.23], "O209": [3.91, -0.39, -0.55], "Si122": [1.03, -3.69, 2.04], "O191": [-3.36, 2.26, -1.82], "O77": [-1.37, 2.2, -3.76], "O100": [2.34, -1.86, -3.75], "O116": [4.67, 0.27, 1.78], "O69": [-1.59, -2.53, -5.05]}, "end, those over 0.1 Å from the start": {"H227": [-0.23, 0.39, -0.18], "H226": [-0.54, -1.39, -0.88], "Si131": [0.77, -1.84, -0.45], "Si134": [-1.16, 0.45, 0.96], "O71": [1.48, -2.06, -1.92], "O58": [-2.35, 1.45, 0.48], "O196": [-0.2, 1.08, 2.1], "O76": [1.75, -0.79, 0.39], "O95": [-1.78, -1.04, 1.15], "Hf23": [-0.39, 1.17, -2.25], "O61": [0.44, -3.03, 0.57], "O180": [-2.26, 0.17, -1.79], "O161": [-0.2, 2.62, -0.98], "O47": [1.65, 0.99, -2.48], "Si153": [-3.25, 1.1, -0.85], "O193": [-0.48, -0.61, -3.38], "Si155": [0.37, 2.56, 2.56], "O192": [0.05, 3.64, 1.43], "Hf19": [2.91, -0.68, -2.47], "Si148": [3.38, -0.8, 0.66], "O209": [3.96, -0.72, -0.83], "Si125": [-2.92, -2.25, 1.18], "Si122": [1.0, -3.65, 1.96], "O200": [1.94, 2.65, 2.98], "O191": [-3.46, 2.41, -1.76], "O77": [-1.34, 2.2, -3.63], "Hf34": [-2.53, -0.84, -3.8], "O100": [2.41, -1.62, -4.39], "Hf8": [0.36, -2.27, -4.15], "O116": [4.13, 0.44, 1.39], "O215": [1.07, 3.73, -3.5], "O50": [-4.01, -2.12, -3.14], "O210": [3.48, 3.64, -2.0], "O69": [-1.7, -2.53, -4.73], "O206": [-5.53, 2.6, 0.78], "O44": [3.95, 4.71, 0.61], "Hf14": [5.38, -0.97, -4.28], "Hf9": [2.49, -1.09, -6.65], "Hf11": [-0.83, -1.99, -7.79], "O204": [0.84, -1.68, -9.12], "Hf39": [-3.58, -3.38, -9.66], "O170": [-2.28, 2.07, 10.91], "O89": [3.93, 4.53, -10.07], "Hf5": [-0.03, 1.77, -11.64], "O105": [5.54, -4.44, -9.99], "Hf28": [3.39, 1.87, -11.95]}}, "other_routes_in_r²SCAN": ["It came to the given one's energies again."], "run_times": ["r²SCAN relaxation in our DFT code (225 atoms): 109 s on 16 vCPUs (AMD EPYC).", "r²SCAN single point with a search for lower states in our DFT code, 5 runs (224 to 226 atoms): 203 to 623 s each on 16 vCPUs (AMD EPYC, AMD EPYC 9755, Intel Xeon).", "sketches of the reaction's routes from a model of springs: 4 s on 2 vCPUs (AMD EPYC).", "searches for saddles and their ends with a learned potential, and not DFT (226 atoms): 82 s on one shared H100.", "r²SCAN single point in our DFT code, 5 runs (226 atoms): 62 to 206 s each on 16 vCPUs (AMD EPYC, AMD EPYC 9755, Intel Xeon).", "r²SCAN relaxation of a reaction's end in our DFT code, 11 runs (224 to 226 atoms): 191 to 556 s each on 16 vCPUs (AMD EPYC, AMD EPYC 9755, AMD EPYC 9R45, Intel Xeon, Intel Xeon 6975P-C).", "search of the reaction's routes with the learned potential PET-MAD (226 atoms): 931 s on 16 vCPUs (AMD EPYC).", "r²SCAN elastic band in our DFT code, 2 runs (226 atoms): 2,892 to 3,522 s each on 16 vCPUs (AMD EPYC 9755, Intel Xeon).", "HSE06 relaxation in our DFT code (225 atoms): 633 s on 16 vCPUs (AMD EPYC).", "HSE06 single point with a search for lower states in our DFT code (225 atoms): 48 s on one H200.", "HSE06 relaxation of a reaction's end in our DFT code, 3 runs (224 to 226 atoms): 924 to 1,535 s each on 16 vCPUs (Intel Xeon).", "HSE06 elastic band in our DFT code (226 atoms): 5,511 s on 32 vCPUs (Intel Xeon).", "HSE06 single point with a search for lower states in our DFT code, 4 runs (224 to 226 atoms): 1,322 to 2,139 s each on 32 vCPUs (AMD EPYC, Intel Xeon).", "HISS single point with a search for lower states in our DFT code, 4 runs (224 to 226 atoms): 2,631 to 3,908 s each on 32 vCPUs (AMD EPYC 9755, Intel Xeon).", "HISS single point with a search for lower states in our DFT code (225 atoms): 75 s on one H200.", "RPBE single point with a search for lower states in our DFT code, 5 runs (224 to 226 atoms): 91 to 392 s each on 16 vCPUs (AMD EPYC, Intel Xeon).", "r²SCAN+rVV10 single point with a search for lower states in our DFT code, 5 runs (224 to 226 atoms): 117 to 284 s each on 16 vCPUs (AMD EPYC, Intel Xeon).", "r²SCAN displacements of hydrogen in our DFT code, 3 runs (226 atoms): 605 to 822 s each on 16 vCPUs (Intel Xeon)."]}